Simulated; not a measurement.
{"formula": "ErSeF", "space_group": "Pnma", "property": "orbital make-up of the electronic states", "method": {"name": "r²SCAN, with Löwdin's projections of the states", "program": "our DFT code", "known_error": "In our tests on 61 crystals, our DFT code and VASP agreed within 0.05 eV on a centre and 1 point on a share nine times in ten, but another choice of orbitals often changes a share by 10 to 60% of itself, and typically moves a centre by 0.1 eV, or by 0.3 for an early metal's d and 0.7 for a metal's p."}, "notes": ["Our DFT code projects the states on free atoms' orbitals, made orthogonal by Löwdin's method, and our own script averages over energy, so counts and shares are approximate.", "A shell's centre is the mean energy of the middle 80% of its filled states, over all its element's atoms, and its marks are the means around their 10% and 90% points. Its count includes its share of the bonds, so a formally empty shell has one too.", "What a shell has below the lowest energy that is counted, as in the 2s bands of N, O and F, is left out, so its count can be short.", "Energies are from the valence-band top, and states are counted down to −12 eV. A shell may have gaps between its marks, so its centre is a mean and needn't be a level. Weight in a distant band can pull a mark far out, and the centre too.", "The shares of the highest filled and the lowest empty state are means over any states that are degenerate with them. Those within 0.3 eV can differ, since a flatter band nearby can outweigh that state.", "The rest of the states lies in shells that aren't named, such as most elements' outer s, or in no orbital, as between the atoms. Most metals' empty p shells aren't projected on, so their neighbours' counts and shares take in part of that weight.", "The d shell of Er is wide enough to take in part of the neighbours' states, so its weight in the filled states can be too high.", "These states are calculated without spin–orbit coupling, which would split Se 4p.", "The remaining notes are on the crystal's structure and ground state.", "A real form can lie above another if it is made at high pressure or temperature. DFT can also misrank two forms, as r²SCAN puts rutile above anatase, and hcp Co above bcc.", "Er is calculated as trivalent, with its 4f electrons held in the core, so their moment and levels are left out. Its PAW file is pslibrary's, regenerated with an added f projector that was set by agreement with VASP.", "The gap in r²SCAN is usually too narrow, but the 4f levels that are left out, above all Pr's and Tb's, can really lie inside a wide gap, and make the real one narrower still."], "caution": "The crystal's structure or ground state is in some doubt; see the notes after the results.", "values": {"filled_shells": {"Er 5d": {"electrons_per_atom": 1.4, "centre_eV": -3.56, "lower_mark_eV": -9.4, "upper_mark_eV": -1.2}, "Se 4p": {"electrons_per_atom": 4.7, "centre_eV": -1.85, "lower_mark_eV": -3.1, "upper_mark_eV": -0.8}, "F 2p": {"electrons_per_atom": 5.6, "centre_eV": -5.93, "lower_mark_eV": -7.4, "upper_mark_eV": -4.8}}, "shares_within_0.3_eV_of_the_valence_band_top_percent": {"Se 4p": 92, "Er 5d": 6, "F 2p": 1, "the rest": 1}, "shares_within_0.3_eV_of_the_conduction_band_bottom_percent": {"Er 5d": 85, "Se 4p": 6, "F 2p": 2, "the rest": 7}, "shares_of_the_highest_filled_state_percent": {"Se 4p": 96, "Er 5d": 2, "F 2p": 1, "the rest": 1}, "shares_of_the_lowest_empty_state_percent": {"Er 5d": 87, "Se 4p": 5, "F 2p": 1, "the rest": 7}}, "structure": {"cell": {"a": 9.887, "b": 4.022, "c": 18.625}, "sites": [["Er", "4c", 0.0751, 0.25, 0.0807], ["Er", "4c", 0.0912, 0.25, 0.4163], ["Er", "4c", 0.2586, 0.25, 0.7381], ["Se", "4c", 0.3343, 0.25, 0.0143], ["Se", "4c", 0.335, 0.25, 0.3398], ["Se", "4c", 0.4969, 0.25, 0.8213], ["F", "4c", 0.1864, 0.25, 0.1952], ["F", "4c", 0.3515, 0.25, 0.6287], ["F", "4c", 0.5073, 0.25, 0.5338]], "relaxed_in": "r²SCAN", "starting_structure": "a measured one from the Crystallography Open Database"}, "ground_state": {"method": "r²SCAN", "program": "our DFT code", "energy_above_hull_meV_per_atom": 21, "magnetic_order_without_4f_moments": "none"}, "notes_on_the_results": {"notes": ["The remaining notes are on the crystal's structure and ground state.", "The crystal's relaxation moved far from the starting structure.", "The crystal lies 21 meV per atom above another structure of this formula, in space group Pnma too but with its atoms arranged differently."]}, "run_times": {"this_property": ["Our DFT code, r²SCAN single point with density of states (36 atoms, 54 k-points, 252-point k-mesh for the density of states): 2.7 min on 16 vCPUs (AMD EPYC)."]}}